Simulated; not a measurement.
{"formula": "Tl4HgCl6", "space_group": "P4/mnc", "property": "relaxed structure and formation energy", "method": {"name": "r²SCAN+rVV10", "program": "our DFT code"}, "notes": ["A learned potential took the relaxation's first steps, and DFT finished it. No distortion of lower symmetry was looked for, except any that an order of spins or orbitals brings, so the crystal may be unstable against one.", "The values with spin–orbit coupling rest on a further run, with no atom moved. All the others leave it out. In our tests on six compounds, our DFT code and VASP differed by 0.01 eV per atom on average in the coupling's effect on the formation energy.", "The hull is built from a list of measured and predicted phases of these elements, in the same method. Most of those were relaxed by a learned potential and then loosely by DFT, which in a few left the potential's cell as it was.", "Without spin–orbit coupling, which lowers free atoms of Tl, Pb, Bi and Po, the cohesive energy is too high.", "A label such as Cl1 counts that element's sites, in the structure's order.", "The formation energy is relative to hcp Tl, solid Hg and Cl₂ molecules.", "Our list of phases has no other structure of this formula, so none was compared.", "Without spin–orbit coupling, the gap in r²SCAN+rVV10 of a halide of Tl or Pb is typically about 10% too narrow."], "structure": {"cell": {"a": 8.501, "c": 8.461}, "sites": [["Tl", "8g", 0.1471, 0.6471, 0.25], ["Hg", "2a", 0, 0, 0], ["Cl", "4e", 0, 0, 0.286], ["Cl", "8h", 0.1423, 0.3146, 0]], "relaxed_in": "r²SCAN+rVV10", "before_relaxation": {"source": "a calculated one from the Alexandria database", "space_group": "P4/mnc", "cell": {"a": 8.774, "c": 8.776}, "sites": [["Tl", "8g", 0.1556, 0.6556, 0.25], ["Hg", "2a", 0, 0, 0], ["Cl", "4e", 0, 0, 0.2813], ["Cl", "8h", 0.1346, 0.3078, 0]]}}, "values": {"formation_energy_eV_per_atom": -1.131, "energy_above_hull_meV_per_atom": 0, "cohesive_energy_eV_per_atom": 2.77, "band_gap_eV": 2.61, "gap_is_direct": true, "least_direct_gap_eV": 2.61, "density_g_per_cm3": 6.69, "volume_Å3_per_atom": 27.79, "magnetic_order": "none", "formation_energy_with_spin_orbit_eV_per_atom": -1.064, "band_gap_with_spin_orbit_eV": 2.62, "least_direct_gap_with_spin_orbit_eV": 2.62, "dimensions_of_bonding": 3, "is_polar": false, "nearest_neighbours_Å": {"Hg–Cl": 2.42, "Tl–Cl": 3.12}, "neighbours": {"Tl": "8 Cl (2 at 3.12, 4 at 3.26 and 2 at 3.53 Å) and 1 Tl at 3.54 Å", "Hg": "6 Cl (2 at 2.42 and 4 at 2.94 Å, the nearest two 180° apart)", "Cl1": "1 Hg at 2.42 Å and 4 Tl at 3.26 Å", "Cl2": "1 Hg at 2.94 Å and 6 Tl (2 at 3.12, 2 at 3.26 and 2 at 3.53 Å)"}, "shortest_distances_of_other_pairs_Å": {"Tl–Hg": 3.88}, "lowest_mixture_of_other_formulas": [{"formula": "TlCl", "space_group": "Pm-3m", "share_of_atoms": 0.545, "formation_energy_eV_per_atom": -1.214, "structure_is_from": "the Materials Project"}, {"formula": "TlHgCl3", "space_group": "Pnma", "share_of_atoms": 0.455, "formation_energy_eV_per_atom": -1.022, "structure_is_from": "the Materials Project"}], "energy_above_that_mixture_meV_per_atom": -4}, "notes_on_the_results": {"notes": ["Through its 8 Cl, Tl shares faces with 7 Tl and 2 Hg, edges with 2 Tl, and corners with 10 Tl and 2 Hg. Through its 6 Cl, Hg shares faces with 8 Tl, and corners with 8 Tl.", "The relaxed crystal is itself among the listed phases, one built by analogy with a form of Tl₄HgBr₆.", "No moments survive from a start with parallel spins.", "The band gap is direct, at Γ."], "on_the_method": {"known_error": "On compounds with a large volume per atom in our tests, it missed measured formation enthalpies by 0.06 eV per atom and volumes by 1.7% on average. Its competing phases and elements may have used any of our builds. Put on one zero, their energies agreed within 0.13 meV per atom in nine of ten, but about one magnetic run in fifty ended in another state."}}, "run_times": {"relaxation_and_ground_state": ["The learned potential PET-MAD, first guess at the structure, which DFT may not use (22 atoms): 8 s on 4 vCPUs (Intel Xeon).", "Our DFT code, r²SCAN+rVV10 single point (22 atoms, 3×3×3 k-mesh, spin-polarised): 13 s on 16 vCPUs (Intel Xeon).", "Our DFT code, r²SCAN+rVV10 single point (22 atoms, 3×3×3 k-mesh): 19 s on 4 vCPUs (Intel Xeon).", "Our DFT code, r²SCAN+rVV10 relaxation, 2 runs (22 atoms): 12 s (72 k-points, 2 steps) and 28 s (3×3×3 k-mesh, 8 steps) on 16 vCPUs (Intel Xeon).", "Our DFT code, r²SCAN+rVV10 single point with band energies (22 atoms, 3×3×3 k-mesh, bands at 52 k-points): 24 s on 16 vCPUs (Intel Xeon).", "Our DFT code, r²SCAN+rVV10 single point with band energies (22 atoms, 3×3×3 k-mesh, bands at 5 k-points): 20 s on 4 vCPUs (Intel Xeon).", "Our DFT code, r²SCAN+rVV10+SOC single point with band energies (22 atoms, 3×3×3 k-mesh, bands at 11 k-points): 35 s on 16 vCPUs (Intel Xeon).", "Together these used 33 vCPU-minutes."]}}